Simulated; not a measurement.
{"formula": "CuAg2Au", "space_group": "I4/mmm", "property": "electric field gradients and quadrupole couplings", "method": {"name": "r²SCAN", "program": "dft", "known_error": "In our tests on 74 crystals, 83 quadrupole couplings of various elements lay typically 10% from the measured ones, and within 25% four times in five, though small ones can be far off."}, "notes": ["Spin–orbit coupling is left out, which can move the gradients at and beside Au. In our tests it moved some heavy elements' by next to nothing, and Bi's in Bi₂Se₃ by over half."], "caution": "Some of these results are doubtful; see the notes after them.", "values": {"sites": null}, "structure": {"cell": {"a": 4.081, "c": 15.264}, "sites": [["Cu", "4d", 0, 0.5, 0.25], ["Ag", "4c", 0, 0.5, 0], ["Ag", "4e", 0, 0, 0.1348], ["Au", "4e", 0, 0, 0.3621]], "relaxed_in": "r²SCAN", "starting_structure": "a calculated one from the Alexandria database"}, "ground_state": {"method": "r²SCAN", "program": "dft", "energy_above_hull_meV_per_atom": 27, "magnetic_order": "none"}, "notes_on_the_results": {"notes": ["The gradients are for atoms at rest. Vzz is the tensor's principal value of largest size, in 10²¹ V/m², and η its asymmetry. C_Q is the size of eQVzz/h, for ¹⁹⁷Au, which has spin 3/2 and Q = +547 mb (Stone, IAEA, INDC(NDS)-0833, 2021). A site's number counts its element's sites in the structure's order. None is given as a value, since a gradient at Au didn't settle.", "The gradient at Au didn't settle, since its Vzz of about +1.22 changes by 0.43 on a coarser mesh of k-points.", "Vzz at other sites: Cu −0.36, Ag1 +2.13, Ag2 +2.63.", "At another element's site that isn't called unsure, a coarser mesh of k-points may change the gradient by up to a quarter, or by 0.04 × 10²¹ V/m² where it is small."]}, "run_times": {"this_property": ["r²SCAN single point with electric field gradients (8 atoms, 3,087 k-points, 800 eV cutoff): 31 s on 16 vCPUs (AMD EPYC).", "r²SCAN single point with electric field gradients (8 atoms, 1,728 k-points, 800 eV cutoff): 88 s on 4 vCPUs (AMD EPYC).", "Together these used 14 vCPU-minutes."]}}